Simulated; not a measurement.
{"formula": "Ca2CdAs2", "space_group": "Cmc2_1", "property": "lattice thermal conductivity", "of": {"temperature_K": 300}, "method": {"name": "the phonons' Boltzmann equation with three-phonon, four-phonon and isotope scattering, and wave-like tunnelling between branches, on forces from r²SCAN+rVV10", "program": "The DFT code, phono3py 4.13 and FourPhonon 1.3, with our own scripts for the force constants", "known_error": "In our test of r²SCAN near 300 K on 44 crystals that are bonded in three dimensions, it lay typically 13% above single crystals' measured values and 50% above polycrystals', and one in ten was off by a factor of 2."}, "notes": ["The conductivity is a mean over directions, for the perfect lattice as it is at 0 K, whether or not that survives to this temperature.", "The force constants were fitted to the forces in 142 randomly displaced supercells, with Born charges found by perturbation theory with r²SCAN.", "The strongest bonds set the cubic forces' share, which says little of a loosely held atom.", "The carriers' medians are weighted by the heat that each mode carries, and that of the free path needn't be the product of the other two. These medians follow whichever modes still carry the heat, so more scattering can raise them.", "Branches are counted from the lowest at each wavevector.", "The phonons' mesh has 810 wavevectors, and a listed mode's share of the heat is that of all its equivalent wavevectors together. The modes nearest Γ also stand for the longer waves that the mesh misses, so their shares, and those of the lowest frequencies, depend on the mesh.", "Tunnelling between branches is in the conductivity, and is left out of the shares of the heat and of the medians.", "An element's sites are numbered in the order in which the structure lists them.", "Wavevectors q are in the reciprocal axes of the conventional cell. After ≡ comes the shortest equivalent one.", "The remaining notes are on the crystal's structure and ground state.", "The gap in r²SCAN+rVV10 is typically 20 to 30% too narrow, by our tests."], "structure": {"cell": {"a": 4.298, "b": 16.37, "c": 7.125}, "sites": [["Ca", "4a", 0, 0.0327, 0], ["Ca", "4a", 0, 0.2001, 0.3433], ["Cd", "4a", 0, 0.4015, 0.1643], ["As", "4a", 0, 0.1807, 0.7708], ["As", "4a", 0, 0.4356, 0.7879]], "relaxed_in": "r²SCAN+rVV10", "starting_structure": "a measured one from the Crystallography Open Database"}, "values": {"conductivity_W_per_m_K": 2.0, "conductivity_by_axis_W_per_m_K": {"a": 2.7, "b": 1.5, "c": 1.8}, "isotopically_pure_conductivity_W_per_m_K": 2.0, "conductivity_in_100_nm_grains_W_per_m_K": 1.4, "conductivity_by_axis_within_one_100_nm_grain_W_per_m_K": {"a": 1.9, "b": 0.99, "c": 1.2}, "frequency_below_which_heat_is_carried_in_100_nm_grains_cm-1": {"50%": 46, "90%": 142}, "percent_of_heat_by_the_lowest_three_branches_in_100_nm_grains": 71, "lattice_thermal_diffusivity_mm2_per_s": 1.3, "isochoric_heat_capacity_MJ_per_m3_K": 1.58, "heat_carriers": {"median_free_path_nm": 36, "median_speed_km_per_s": 2.3, "median_lifetime_ps": 12, "percent_of_heat_capacity_that_carries_half_the_heat": 0.52}, "frequency_below_which_heat_is_carried_cm-1": {"50%": 36, "90%": 119}, "percent_of_heat_by_frequency_cm-1": {"0 to 20": 18, "20 to 40": 36, "40 to 60": 22, "60 to 80": 8, "80 to 100": 3, "100 to 120": 3, "120 to 140": 3, "140 to 160": 2, "160 to 180": 1, "over 180": 4}, "percent_of_heat_by_branch": {"1": 28, "2": 24, "3": 29, "4": 2, "5": 2, "6": 1, "7 to 30": 15}, "modes_that_carry_the_most_heat": [{"branch": 3, "at": "q = (1/15, 0, 0)", "equivalent_wavevectors": 2, "frequency_cm-1": 26, "speed_km_per_s": 4.9, "lifetime_ps": 58, "percent_of_heat": 5.0}, {"branch": 2, "at": "q = (1/15, 1/3, 1/9)", "equivalent_wavevectors": 8, "frequency_cm-1": 27, "speed_km_per_s": 2.5, "lifetime_ps": 37, "percent_of_heat": 3.0}, {"branch": 3, "at": "q = (1/15, 0, 1/9)", "equivalent_wavevectors": 4, "frequency_cm-1": 34, "speed_km_per_s": 4.6, "lifetime_ps": 22, "percent_of_heat": 3.0}, {"branch": 3, "at": "q = (0, 1/3, 1/9)", "equivalent_wavevectors": 4, "frequency_cm-1": 36, "speed_km_per_s": 3.9, "lifetime_ps": 25, "percent_of_heat": 2.8}, {"branch": 3, "at": "q = (0, 0, 1/9)", "equivalent_wavevectors": 2, "frequency_cm-1": 18, "speed_km_per_s": 3.2, "lifetime_ps": 73, "percent_of_heat": 2.8}, {"branch": 1, "at": "q = (0, 0, 1/9)", "equivalent_wavevectors": 2, "frequency_cm-1": 13, "speed_km_per_s": 2.4, "lifetime_ps": 130, "percent_of_heat": 2.5}, {"branch": 1, "at": "q = (1/15, 0, 1/9)", "equivalent_wavevectors": 4, "frequency_cm-1": 17, "speed_km_per_s": 2.1, "lifetime_ps": 84, "percent_of_heat": 2.4}, {"branch": 3, "at": "q = (0, 1/3, 0)", "equivalent_wavevectors": 2, "frequency_cm-1": 30, "speed_km_per_s": 4.2, "lifetime_ps": 26, "percent_of_heat": 2.4}], "heat_capacity_weighted_anharmonic_linewidth_percent_of_frequency": 2.2, "cubic_forces_at_classical_thermal_displacements_percent_of_harmonic": 19, "four_phonon_percent_of_heat_carrying_phonons_scattering": 5, "tunnelling_percent_of_conductivity": 8}, "ground_state": {"method": "r²SCAN+rVV10", "program": "dft", "energy_above_hull_meV_per_atom": 0, "magnetic_order": "none"}, "notes_on_the_results": {"notes": ["The conductivity would be 5% higher without four-phonon scattering, and unchanged in the relaxation-time approximation.", "Our own correction for the longest sound waves, which phono3py's mesh samples poorly, gives 14% of the conductivity.", "The grains' walls are taken to scatter every phonon. The conductivity in grains includes 0.15 W/(m K) of tunnelling, which was calculated again with the walls' scattering added to the modes' widths. The values by axis within one grain include tunnelling.", "Tunnelling isn't calculated again for the mean values without four-phonon scattering and with one isotope of each element, but is held at 0.15 W/(m K).", "By the fitted force constants, the lowest optical mode at Γ is 71 cm⁻¹, moving the atoms mostly along b, with 63% of its kinetic energy on Cd and 31% on As (17% on As1 and 14% on As2); and the lowest mode of the waves that double the cell, at q = (1, 0, 1/2) ≡ (0, 1, 1/2), is 33 cm⁻¹, with 43% of its kinetic energy on As (33% on As1), 30% on Ca (23% on Ca2) and 27% on Cd. Under 40 cm⁻¹ the fit can be off by tens of cm⁻¹, and can hide a weak instability. A mode can be low because its atoms are heavy, so these shares needn't show which atom is held most loosely.", "A separate calculation of its harmonic spectrum, by frozen waves, found no imaginary mode at its own wavevectors."]}, "run_times": {"this_property": ["Drawing of randomly displaced supercells: 1 s on 4 vCPUs (AMD EPYC).", "r²SCAN+rVV10 single point, 114 runs: from 7 s (30 atoms, 12 k-points) to 50 s (50 atoms, 24 k-points) on 16 vCPUs (AMD EPYC), summing to 28 min.", "r²SCAN+rVV10 single point, 32 runs (30 atoms): from 24 s to 38 s (both of those: 2×2×2 k-mesh) on 4 vCPUs (AMD EPYC), summing to 15 min.", "r²SCAN DFPT permittivity and Born charges with their ground state (10 atoms, 120 k-points, further k-points of its own for the field's response): 37 s on 16 vCPUs (AMD EPYC).", "phono3py and FourPhonon, phonon Boltzmann transport with three-phonon scattering and randomly sampled four-phonon processes, after a fit of force constants to given forces (10 atoms, 810 three-phonon q-points): 4.2 min on 16 vCPUs (Intel Xeon).", "Together these used 9.8 vCPU-hours."]}}